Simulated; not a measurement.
{"formula": "NaBiP4O12", "space_group": "P2_1/c", "property": "effective masses", "method": {"name": "r²SCAN without spin–orbit coupling or phonons, as the bare bands' conductivity masses, averaged over each edge's carriers at 300 K", "program": "The DFT code and BoltzTraP2 26.3.1"}, "notes": ["A carrier's mass is the harmonic mean over directions.", "The distance to the next band is the least at one k-point, among the states within 0.1 eV of the edge.", "A density-of-states mass gives the effective density of states at 300 K, and can lie under the conductivity mass where a band isn't parabolic.", "Spin–orbit coupling on its heavy atoms can change the masses markedly.", "Coordinates of k are in the reciprocal axes of the conventional cell.", "The remaining notes are on the crystal's structure and ground state.", "With spin–orbit coupling a gap in r²SCAN is usually too narrow, so it needn't be nearer the real one than the gap without."], "caution": "Some of these results are doubtful; see the notes after them.", "values": {"electron_mass_mₑ": 1.1, "electron_masses_by_direction_mₑ": {"at 14° from the normal to the ab plane": 0.7, "at 14° from a": 1.4, "along b": 1.9}, "electron_density_of_states_mass_mₑ": 1.2, "effective_density_of_conduction_states_at_300_K_per_cm3": 3.3e+19, "conduction_bottom_at": "Γ", "distance_to_the_next_conduction_band_eV": 0.03, "hole_mass_mₑ": 16, "hole_masses_by_direction_mₑ": {"at 18° from the normal to the ab plane": 12, "along b": 12, "at 18° from a": 40}, "hole_density_of_states_mass_mₑ": 11, "effective_density_of_valence_states_at_300_K_per_cm3": 9.5e+20, "valence_top_at": "zone-boundary point k = (0.5, 0, 0)", "distance_to_the_next_valence_band_eV": 0.0}, "structure": {"cell": {"a": 7.198, "b": 13.114, "c": 12.194, "beta": 125.76}, "sites": [["Na", "4e", 0.0656, 0.2209, 0.0637], ["Bi", "4e", 0.4634, 0.2171, 0.976], ["P", "4e", 0.0073, 0.6014, 0.2595], ["P", "4e", 0.1156, 0.6142, 0.7363], ["P", "4e", 0.3418, 0.6299, 0.1961], ["P", "4e", 0.4253, 0.0883, 0.6978], ["O", "4e", 0.0741, 0.5127, 0.7895], ["O", "4e", 0.0905, 0.1452, 0.8989], ["O", "4e", 0.0978, 0.6267, 0.171], ["O", "4e", 0.192, 0.6066, 0.4081], ["O", "4e", 0.2001, 0.1655, 0.2898], ["O", "4e", 0.2122, 0.689, 0.8486], ["O", "4e", 0.302, 0.5797, 0.7122], ["O", "4e", 0.3186, 0.7134, 0.1055], ["O", "4e", 0.336, 0.1601, 0.5825], ["O", "4e", 0.3483, 0.524, 0.1334], ["O", "4e", 0.3577, 0.1057, 0.791], ["O", "4e", 0.4712, 0.1337, 0.1565]], "relaxed_in": "r²SCAN", "starting_structure": "a calculated one from the Materials Project"}, "ground_state": {"method": "r²SCAN", "program": "dft", "energy_above_hull_meV_per_atom": 0, "magnetic_order": "none"}, "notes_on_the_results": {"notes": ["The remaining notes are on the crystal's structure and ground state.", "The ground state's band edges weren't searched for again with spin–orbit coupling, so its gap with that may be too wide.", "Without spin–orbit coupling, a wide gap in r²SCAN of an oxide of Bi is typically within about 10% of the measured edge of absorption."], "on_the_method": {"known_error": "We have no test on bands as narrow as its holes', whose masses depend strongly on the functional, and whose real carriers often hop as small polarons."}}, "run_times": {"this_property": ["r²SCAN single point with band energies, 7 runs (72 atoms, 12 k-points): from 15 s (bands at 1 k-point) to 2.7 min (bands at 320 k-points) on 16 vCPUs (AMD EPYC), summing to 10 min.", "BoltzTraP2, band interpolation and Boltzmann transport (72 atoms, 16 bands, 485 irreducible k-points): 13 s on 4 vCPUs (AMD EPYC).", "Together these used 2.8 vCPU-hours."]}}